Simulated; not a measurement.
{"formula": "UOS", "space_group": "P2_13", "property": "refractive index and optical absorption", "method": {"name": "r²SCAN by independent particles, moved to HSE06's gap, without excitons, local fields, phonons or spin–orbit coupling", "program": "dft", "known_error": "We have no test on magnets, and in our tests on 54 other crystals with direct gaps over 1.2 eV, it missed the refractive index measured below the gap by 3% on average."}, "notes": ["Spin–orbit coupling, which is left out, splits a partly filled f shell, and may change the gap and this spectrum markedly.", "The onsets share the error of HSE06's gap. We have no test on such magnets, and in our tests on four magnetic dioxides of actinides HSE06 missed the measured gap by 0.3 eV on average.", "The remaining notes are on the crystal's structure and ground state.", "A partly filled 5f shell has several states in r²SCAN, and a calculation can end in one that is up to 0.1 eV per atom above the lowest, with another gap and another ranking of the magnetic orders.", "The ground state's moments on uranium are the spins alone, without the orbital moments that spin–orbit coupling brings. The real moments on uranium, and their order, may be quite different, or they may vanish.", "r²SCAN puts the filled 5f levels of uranium too high and the empty ones too low, so the real gap may be much wider than r²SCAN's.", "The ground state's two gaps alone don't show whether spin–orbit coupling has inverted the bands.", "With spin–orbit coupling a gap in r²SCAN is usually too narrow, unless the bands are inverted, so it needn't be nearer the real one than the gap without.", "r²SCAN can choose the wrong magnetic order, or give one to a crystal that really has none."], "caution": "Some of these results are doubtful; see the notes after them.", "values": {"refractive_index_at_long_wavelengths": 2.63, "electronic_permittivity": 6.92, "refractive_index_at_589_nm": 3.0, "abbe_number": null, "onset_of_direct_absorption_at_1_per_μm_eV": 2.35, "onset_above_band_gap_eV": 0.0, "onset_of_direct_absorption_at_10_per_μm_eV": 2.44, "direct_absorption_at_589_nm_per_μm": 0, "efficiency_of_an_ideal_solar_cell_0.5_μm_thick_by_direct_absorption_percent": 15.3}, "structure": {"cell": {"a": 6.074}, "sites": [["U", "4a", 0.3143, 0.3143, 0.3143], ["O", "4a", 0.9051, 0.9051, 0.9051], ["S", "4a", 0.5822, 0.5822, 0.5822]], "relaxed_in": "r²SCAN", "starting_structure": "a calculated one from the Alexandria database"}, "ground_state": {"method": "r²SCAN", "program": "dft", "energy_above_hull_meV_per_atom": 7, "magnetic_order": "ferromagnetic"}, "notes_on_the_results": {"notes": ["Every transition is moved up by 1.90 eV, which makes the least direct gap 2.35 eV, as in HSE06. That is also its band gap.", "The transition across r²SCAN's least direct gap, at Γ, is weak: its Kane energy 2|p|²/m is 0.03 eV, as a mean over polarisations. That is summed over the 2 transitions within about 0.03 eV of the lowest. The first transition at that point whose mean Kane energy is 1 eV or more lies 2.72 eV higher. But absorption is strong just above that gap, so the transition across the least direct gap doesn't describe the edge.", "The polarisations' onsets lie close together: their spread, from where one reaches 1 per μm to where all do, is 0.06 eV.", "Up to 9 eV, the mean ε₂, smoothed by 0.1 eV, has peaks of 6.0 at 2.8 eV and 9.0 at 5.6 eV.", "The mean index rises by 0.4792 from 656 to 486 nm, for an Abbe number of 4.2, which doesn't count, since the crystal absorbs at or near those wavelengths.", "Sunlight (AM1.5G) offers 8.2 mA/cm² above the band gap of 2.35 eV, of which a film 500 nm thick on a mirror, with no reflection at its front, absorbs 8.1. With only the radiative loss of a perfect absorber with that gap, a film's efficiency would be 15.3%. That is as uncertain as the absorption near the edge.", "The shift exceeds the gap that it corrects, so the strength of the absorption near the edge is uncertain. Where that absorption is strong, the index is uncertain too, even at long wavelengths. In a magnet one shift for all transitions is crude, and those within an ion's own shell, which colour many such crystals, are missing. Its magnetic order, with its orbitals, has less symmetry than the given structure, and so adds to any difference between polarisations. Domains, or warmth, would average that part out. With uranium, spin–orbit coupling could lower the edge by anything from almost nothing to about 1.2 eV, and no value from this spectrum is corrected for that. If p, d or f levels of uranium form a band edge, spin–orbit coupling mixes them, which can brighten a weak or forbidden transition, though not one that parity forbids. r²SCAN misplaces the f levels of uranium, so the transitions from or to them are unreliable.", "The order of its spins splits polarisations that the given structure makes alike, so the spread of the onsets is unsure, and the birefringence may owe something to that order.", "The remaining notes are on the crystal's structure and ground state.", "The crystal lies 7 meV per atom above another structure of this formula, a measured one (COD 1563682) in space group P4/nmm.", "A distortion to a lower symmetry strains the crystal by up to 0.2% and shifts atoms by up to 0.03 Å, which is averaged out in the structure that is given."]}, "run_times": {"this_property": ["HSE06 single point with band energies, 2 runs (12 atoms, 36 k-points, bands at 12 k-points, spin-polarised): 12 to 19 min each on 16 vCPUs (Intel Xeon).", "PBEsol+U single point, 2 runs (12 atoms, 16 k-points, spin-polarised): 30 s to 4.8 min each on 4 vCPUs (Intel Xeon).", "PBEsol+U search for the lowest filling of the orbitals (12 atoms, 16 k-points, spin-polarised, light settings): 8.8 min on 4 vCPUs (Intel Xeon).", "r²SCAN single point with independent-particle optics, 2 runs (12 atoms, 180 k-points, spin-polarised): 3.5 min (1 k-point for the optics, 63 empty bands) and 18 min (93 empty bands, k·p interpolation between the k-points) on 16 vCPUs (Intel Xeon).", "Together these used 15 vCPU-hours."]}}